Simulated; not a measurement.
{"formula": "KNiPO4·H2O", "space_group": "Pmn2_1", "property": "orbital make-up of the electronic states", "method": {"name": "r²SCAN+U (U = 2.4 eV on Ni), with Löwdin's projections of the states", "program": "our DFT code", "known_error": "In our tests on eleven compounds of Cr to Ni, VASP's U, which acts on other orbitals than our DFT code's, gave the d states 1 to 9 points more of the valence edge, in one made the lowest empty state another band's, and moved the d states' centre up by up to 0.4 eV and the anion's p down by up to 0.6 in the five where those were compared, while another choice of orbitals often changes a share by 10 to 60% of itself."}, "notes": ["Our DFT code projects the states on free atoms' orbitals, made orthogonal by Löwdin's method, and our own script averages over energy, so counts and shares are approximate.", "A shell's centre is the mean energy of the middle 80% of its filled states, over all its element's atoms, and its marks are the means around their 10% and 90% points. Its count includes its share of the bonds, so a formally empty shell has one too.", "What a shell has below the lowest energy that is counted, as in the 2s bands of N, O and F, is left out, so its count can be short.", "Energies are from the valence-band top, and states are counted down to −12 eV, or −17 for K 3p. A shell may have gaps between its marks, so its centre is a mean and needn't be a level. Weight in a distant band can pull a mark far out, and the centre too.", "The U lowers the filled states of the shell that it acts on and raises the empty ones, so these figures depend on its size.", "The shares of the highest filled and the lowest empty state are means over any states that are degenerate with them. Those within 0.3 eV can differ, since a flatter band nearby can outweigh that state.", "The rest of the states lies in shells that aren't named, such as most elements' outer s, or in no orbital, as between the atoms. Most metals' empty p shells aren't projected on, so their neighbours' counts and shares take in part of that weight.", "The remaining notes are on the crystal's structure and ground state.", "In our tests on oxides of divalent Mn or Ni, the gap in r²SCAN with a U was mostly too narrow, by up to 1.8 eV.", "r²SCAN+U can choose the wrong magnetic order, or give one to a crystal that really has none."], "structure": {"cell": {"a": 5.544, "b": 8.208, "c": 4.723}, "sites": [["K", "2a", 0, 0.0459, 0], ["Ni", "2a", 0, 0.4837, 0.1341], ["H", "4b", 0.1403, 0.308, 0.5515], ["P", "2a", 0, 0.7104, 0.5596], ["O", "2a", 0, 0.2911, 0.4296], ["O", "2a", 0, 0.6814, 0.8792], ["O", "2a", 0, 0.8916, 0.4966], ["O", "4b", 0.2221, 0.6243, 0.4155]], "relaxed_in": "r²SCAN+U (U = 2.4 eV on Ni)", "starting_structure": "a calculated one from the Materials Project"}, "values": {"filled_shells": {"K 3p": {"electrons_per_atom": 6.0, "centre_eV": -11.57, "lower_mark_eV": -11.7, "upper_mark_eV": -11.4}, "Ni 3d": {"electrons_per_atom": 8.2, "centre_eV": -2.32, "lower_mark_eV": -5.0, "upper_mark_eV": -0.7}, "H 1s": {"electrons_per_atom": 0.4, "centre_eV": -7.67, "lower_mark_eV": -8.3, "upper_mark_eV": -4.5}, "P 3p": {"electrons_per_atom": 1.1, "centre_eV": -4.95, "lower_mark_eV": -6.3, "upper_mark_eV": -2.3}, "O 2p": {"electrons_per_atom": 5.1, "centre_eV": -3.16, "lower_mark_eV": -7.0, "upper_mark_eV": -0.6}}, "shares_within_0.3_eV_of_the_valence_band_top_percent": {"O 2p": 77, "Ni 3d": 21, "the rest": 2}, "shares_within_0.3_eV_of_the_conduction_band_bottom_percent": {"Ni 3d": 86, "O 2p": 9, "P 3p": 1, "the rest": 4}, "shares_of_the_highest_filled_state_percent": {"O 2p": 75, "Ni 3d": 23, "the rest": 2}, "shares_of_the_lowest_empty_state_percent": {"Ni 3d": 88, "O 2p": 7, "P 3p": 1, "the rest": 4}}, "ground_state": {"method": "r²SCAN+U", "program": "our DFT code", "energy_above_hull_meV_per_atom": 0, "magnetic_order": "antiferromagnetic"}, "notes_on_the_results": {"notes": ["The highest energy at which K 3p holds most of the states is −11.40 eV, and the next band begins 3.00 eV above that."]}, "run_times": {"this_property": ["Our DFT code, r²SCAN+U single point with density of states (40 atoms, 54 k-points, 432-point k-mesh for the density of states, spin-polarised): 6.7 min on 16 vCPUs (AMD EPYC)."]}}